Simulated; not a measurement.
{"formula": "Li4TlBr5", "space_group": "P3m1", "property": "spin–orbit splittings at the band edges", "method": {"name": "r²SCAN with spin–orbit coupling", "program": "dft", "known_error": "In our tests on 11 semiconductors with no atom heavier than tellurium, r²SCAN's split-off energies were typically 5% under the measured ones (in Carrier and Wei, arXiv:cond-mat/0403409), while its gaps are usually too narrow, and its spin splittings have had only one test against measurement (Sakano et al., arXiv:1205.3005)."}, "notes": ["The bands, and so the gap, were made self-consistent with spin–orbit coupling, with no atom moved.", "Coordinates of k are in the reciprocal axes of the conventional cell.", "The remaining notes are on the crystal's structure and ground state.", "Without spin–orbit coupling, the gap in r²SCAN+rVV10 of a halide of Tl or Pb is typically about 10% too narrow.", "With spin–orbit coupling a gap in r²SCAN+rVV10 is usually too narrow, so it needn't be nearer the real one than the gap without."], "values": {"r²SCAN_gap_without_the_coupling_eV": 2.7, "r²SCAN_gap_with_the_coupling_eV": 2.47, "valence_top_at": "K", "conduction_bottom_at": "near k = (0.47, 0.03, 0)", "valence_spin_splitting_meV": 120, "conduction_spin_splitting_meV": 28, "conduction_spin_splitting_coefficient_α_eV_Å": 0.34}, "structure": {"cell": {"a": 4.16, "c": 36.925}, "sites": [["Li", "1a", 0, 0, 0], ["Li", "1a", 0, 0, 0.1773], ["Li", "1a", 0, 0, 0.3551], ["Li", "1a", 0, 0, 0.5326], ["Li", "1a", 0, 0, 0.7664], ["Li", "1b", "1/3", "2/3", 0.0884], ["Li", "1b", "1/3", "2/3", 0.2662], ["Li", "1b", "1/3", "2/3", 0.444], ["Tl", "1b", "1/3", "2/3", 0.6458], ["Tl", "1b", "1/3", "2/3", 0.8792], ["Br", "1a", 0, 0, 0.1086], ["Br", "1a", 0, 0, 0.2864], ["Br", "1a", 0, 0, 0.4641], ["Br", "1a", 0, 0, 0.6973], ["Br", "1a", 0, 0, 0.9307], ["Br", "1b", "1/3", "2/3", 0.0197], ["Br", "1b", "1/3", "2/3", 0.1975], ["Br", "1b", "1/3", "2/3", 0.3753], ["Br", "1b", "1/3", "2/3", 0.5544], ["Br", "1b", "1/3", "2/3", 0.7878]], "relaxed_in": "r²SCAN+rVV10", "starting_structure": "a calculated one from the Alexandria database"}, "ground_state": {"method": "r²SCAN+rVV10", "program": "dft", "energy_above_hull_meV_per_atom": 60, "magnetic_order": "none"}, "notes_on_the_results": {"notes": ["Without the coupling, neither edge is a threefold level that lies clear of the other bands, so no split-off energy is given.", "Spins at the valence edge: the band's two branches lie 116 meV apart, with their spins along [0 0 1]. The edge is a valley away from the k-points at which time reversal makes them meet, so it has no linear coefficient. Of such points the band comes nearest to the edge at Γ, 125 meV lower, near which its branches part by 2αk, with α of 0.30 eV Å across [0 0 1] and next to nothing along it.", "Spins at the conduction edge: the band's two branches lie 28 meV apart. The edge lies 0.048 Å⁻¹ from M, where time reversal makes them meet, and 4.2 meV lower than the band there. Near M they part by 2αk, with a linear coefficient α of 0.34 eV Å along [2 1 0], 0.27 along [0 1 0], and next to nothing at right angles to both. The spins mix Rashba's pattern with Dresselhaus's. Their component along any one axis makes up at most 62% of their squared length, with each direction of k weighted by its splitting squared. The points that are equivalent to it, or nearly, have other axes, and over them all the share is 35%. Rashba's pattern makes up 28% of the spins' squared length, with the same weights."]}, "run_times": {"this_property": ["r²SCAN single point, 2 runs (20 atoms): 15 s (36 k-points) and 21 s (81 k-points) on 4 vCPUs (Intel Xeon).", "r²SCAN single point with band energies, 2 runs (20 atoms, 36 k-points): 7 s (bands at 16 k-points) and 16 s (bands at 28 k-points) on 16 vCPUs (Intel Xeon).", "r²SCAN+SOC single point with band energies (20 atoms, 36 k-points, with a search for the band edges over many further k-points): 31 s on 16 vCPUs (AMD EPYC).", "Together these used 17 vCPU-minutes."]}}